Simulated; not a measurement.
{"formula": "Ni2TiAl", "space_group": "Fm-3m", "property": "phonon-limited electrical resistivity", "method": {"name": "Harmonic phonons and their coupling to the electrons by linear response in r²SCAN, without spin–orbit coupling, and then the Boltzmann equation, whose result our own script scales to the converged plasma energy", "program": "dft", "known_error": "In our tests it gave 0.35 to 1.6 times the measured resistivities of 37 compounds, and typically 0.85 times."}, "notes": ["The mesh of phonons stands for a supercell 12 Å wide. The electrons' smearing of 0.4 eV, with which the phonons were calculated, can hide a weak charge-density wave. For the sums over the Fermi surface, the phonons and their coupling were interpolated onto a much denser mesh.", "Spin fluctuations are left out, and if they are strong here they would add to the resistivity.", "In our tests on 20 superconductors, λ in r²SCAN was typically 1.5 times the value inferred from experiment."], "caution": "Some of these results are doubtful; see the notes after them.", "values": {"resistivity_300K_microohm_cm": 42, "resistivity_rise_300K_percent_per_K": 0.35, "resistivity_77K_microohm_cm": 7.6, "resistivity_of_8nm_wire_along_best_of_three_axes_300K_microohm_cm": 48, "current_weighted_mean_free_path_300K_nm": 2.5, "drude_lifetime_300K_fs": 6.2, "electronic_thermal_conductivity_by_wiedemann_franz_300K_W_per_m_K": 17, "plasma_energy_eV": 4.4, "root_mean_square_fermi_speed_1e6_m_per_s": 0.33, "states_of_both_spins_at_fermi_level_per_eV_per_atom": 0.81, "electron_phonon_coupling_lambda": 0.62, "transport_electron_phonon_coupling": 0.72, "phonon_energy_below_which_half_of_the_transport_coupling_lies_meV": 14, "phonon_energy_below_which_half_of_the_resistivity_at_77K_lies_meV": 12}, "structure": {"cell": {"a": 5.847}, "sites": [["Ni", "8c", 0.25, 0.25, 0.25], ["Ti", "4a", 0, 0, 0], ["Al", "4b", 0.5, 0.5, 0.5]], "relaxed_in": "r²SCAN", "starting_structure": "a calculated one from the Materials Project"}, "ground_state": {"method": "r²SCAN", "program": "dft", "energy_above_hull_meV_per_atom": 0, "magnetic_order": "none"}, "notes_on_the_results": {"notes": ["In μΩ cm, the resistivity is 1207 times the transport coupling, λ_tr, over the square of the plasma energy in eV, times 0.97 for how fully 300 K excites the phonons, and times 0.94 for the rest: the current favours the states that scatter least, and the bands change within kT of the Fermi level. The rise with temperature and the value at 77 K are by Ziman's formula, which at 77 K lay 10 to 80% above the full Boltzmann equation in our tests.", "The mean free path is so short that a real crystal's resistivity would begin to saturate, below the value given. The wire is a square one along an edge of the cubic cell, whose walls scatter every electron diffusely. Wires in other directions may differ: in our two tests on cubic metals, they gave up to 7% more in NiAl, and about twice as much in ReO₃.", "The mean free path isn't scaled to the converged plasma energy, and its convergence with the mesh for the Fermi surface wasn't checked. With an eighth of the points on the mesh for the Fermi surface, the resistivity comes out within 1%, and the wire's differs by 1%. The full mesh's density of states is within 3% of the converged one. The phonons' own mesh wasn't refined. The phonons were calculated directly at none of the wavevectors that would double the primitive cell, so an instability there could be missed."]}, "run_times": {"this_property": ["r²SCAN single point (4 atoms, 6×6×6 k-mesh): 2 s on 4 vCPUs (Intel Xeon 6975P-C).", "r²SCAN relaxation, 2 runs (4 atoms): 2 s (9×9×9 k-mesh, 5 steps) and 14 s (16×16×16 k-mesh, 3 steps) on 4 vCPUs.", "r²SCAN DFPT electron–phonon coupling with its ground state, Boltzmann resistivity and Eliashberg equations (4 atoms, 9×9×9 k-mesh, 3×3×3 q-mesh, 24×24×24 fine k- and q-mesh): 8.2 min on 16 vCPUs (AMD EPYC).", "Together these used 2.2 vCPU-hours."]}}